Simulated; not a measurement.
{"formula": "Sc5CSe4", "space_group": "I4/mmm", "property": "Bader charges", "method": {"name": "r²SCAN, with Bader's analysis of the density", "program": "our DFT code", "known_error": "In our tests on over 100 crystals, our DFT code's and VASP's mean charges of an element differed by 0.01 e in the median, and by about 0.3 e at most, in perchlorates, where our DFT code's match a calculation with all the electrons."}, "notes": ["Sites are numbered by element in the order of the structure's list, and are given only where an element's atoms differ by 0.05 e or more.", "A Bader charge is not an oxidation state: in a salt it's usually smaller, and in an alloy it also counts how the atoms share the space.", "Our own script averages the atoms' charges, and gives any maximum of the density on a bond between two like atoms of a non-metal or metalloid to those atoms.", "Electrons between the atoms, as in an electride, count as an atom's unless the density has a maximum there."], "values": {"mean_charges_e": {"Sc": 1.62, "C": -2.2, "Se": -1.48}, "charges_of_unlike_sites_e": {"Sc1": 1.7, "Sc2": 1.57, "Sc3": 1.64, "Se1": -1.44, "Se2": -1.52}, "mean_basin_volumes_Å3": {"Sc": 11.2, "C": 21.3, "Se": 28.5}}, "structure": {"cell": {"a": 3.733, "c": 27.412}, "sites": [["Sc", "2a", 0, 0, 0], ["Sc", "4e", 0, 0, 0.2074], ["Sc", "4e", 0, 0, 0.4218], ["C", "2b", 0, 0, 0.5], ["Se", "4e", 0, 0, 0.0993], ["Se", "4e", 0, 0, 0.3069]], "relaxed_in": "r²SCAN", "starting_structure": "a calculated one from the Alexandria database"}, "ground_state": {"method": "r²SCAN", "program": "our DFT code", "energy_above_hull_meV_per_atom": 88, "magnetic_order": "none"}, "notes_on_the_results": {"notes": ["The remaining notes are on the crystal's structure and ground state.", "Another structure of this formula, one from OQMD in space group I4/m, lies 58 meV per atom below the crystal."]}, "run_times": {"this_property": ["Our DFT code, r²SCAN single point with Bader charges (10 atoms, 484 k-points): 41 s on 4 vCPUs (Intel Xeon)."]}}